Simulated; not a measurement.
{"material": "Rh₂Si on 6H-SiC(000-1)", "family": "contacts to silicon carbide", "design": {"semiconductor": "6H-SiC", "face": "(000-1)", "contact": "Rh2Si"}, "name": "Rh₂Si on 6H-SiC(000-1)", "semiconductor": "6H-SiC", "semiconductor_face": "(000-1)", "contact": "Rh2Si", "contact_structure": "Co₂Si type", "contact_space_group": "Pnma", "spin": "none, so any magnetic order is left out", "terminating_element": null, "segregated_element": null, "method": "Periodic cells of alternating semiconductor and contact, each with two interfaces and its own orientation of the contact, which takes the strain. The learned potential PET-MAD chose each cell's endings and arrangement. Our DFT code then relaxed all but the semiconductor's middle in r²SCAN (PAW, 480 eV). A barrier joins r²SCAN's Fermi level to the bulk's HSE06 band edges through the electrostatic potential in that middle, with spin–orbit coupling in the valence edge. It is the named face's, and the interface energy is the mean of that face's and the opposite one's. The interface energy is against the bulk semiconductor and the strained contact, whose strain energy is the learned potential's, at the chemical potentials given, which are in the middle of any range that is left free, and against the pure element for any added atoms. That with no reservoir has each cell at the potentials that favour it least, of those that the two crystals allow. A relaxation has settled once its forces are under 0.12 eV/Å and the next step promises under 0.03 eV, or once they are under 0.35 eV/Å and two steps have gained under 0.03 eV.", "check_against_measurements": {"summary": "This method failed its comparison with measurements on such contacts. Against 8 published barriers of cleanly laid or reacted contacts on bare 6H-SiC, it was 0.39 eV off (root mean square), and 0.18 eV too high on average. Seven more, on oxygen-covered 3C-SiC, were 0.71 eV too low. Over all 15, the difference between two contacts was 0.51 eV off, which is worse than the 0.41 eV of predicting none, and had the right sign in only 12 of 23 pairs that differ by 0.2 eV or more. Most compounds, and interface energies, are unchecked. The calculated gaps are 0.11 to 0.14 eV under the measured ones in Hara's thesis (Kyoto University). So these values are this method's, and aren't known to be a real contact's.", "properties": {}}, "notes": ["on this polar face the barrier is rough, as the potential's slope in the semiconductor's middle is followed in a straight line to the face", "every interface is clean and at 0 K; the search lets the outer 3 to 4 Å of each crystal mix, which for a reactive metal can take up most or all of the contact, as that may be only 11 Å thick", "the search is short and can miss the lowest arrangement, and the barriers have no image lowering or band bending", "the k-mesh is shifted to leave out the zone's centre, so states at a band's very edge aren't sampled; a negative barrier means that the Fermi level lies in the band, and its size is rough", "VASP supplied the band edges' small steps from the k-mesh to the true extrema, and the spin–orbit shift", "the search could add or remove outer atoms, so the element that meets the contact needn't be the one that usually ends this face"], "electron_barrier_eV": 1.03, "hole_barrier_eV": 1.88, "hse06_band_gap_eV": 2.91, "interface_energy_J_per_m2": 1.37, "interface_energy_with_no_reservoir_J_per_m2": 1.72, "values_are": "means over the cells", "cells_without_a_result": 0, "barrier_standard_error_eV": 0.19, "barrier_standard_error_is": "from the 0.27 eV by which such a contact's cells usually scatter", "chemical_potentials_against_the_elements_eV": {"Si": -0.36, "C": -0.36, "Rh": -0.94}, "cells": [{"contact_face": "(100)", "contact_strains_percent": [3.8, -4.3], "area_angstrom2": 57.4, "formula": "C56Rh40Si83", "electron_barrier_eV": 0.88, "hole_barrier_eV": 2.03, "interface_energy_J_per_m2": 1.26, "rough_electron_barrier_at_the_opposite_face_eV": 1.21, "k_mesh": [4, 4, 1], "largest_force_eV_per_angstrom": 0.091, "relaxation_settled": true, "thickest_mixed_layer_angstrom": 0.0, "contact_atoms": 60, "contact_atoms_over_3.6_angstrom_from_the_semiconductors": 41, "structure_from_the_learned_potential": {"lattice_angstrom": [[6.153, 5.329, 0.0], [-7.692, 2.664, 0.0], [-0.84, -0.689, 36.374]], "species": ["Si", "Si", "Rh", "Rh", "Rh", "Rh", "Rh", "Rh", "Si", "Rh", "Rh", "Si", "Si", "Si", "Rh", "Rh", "Si", "Si", "Si", "Si", "Si", "Si", "Si", "C", "C", "C", "C", "C", "C", "C", "Si", "Si", "Si", "Si", "Si", "Si", "Si", "C", "C", "C", "C", "C", "C", "C", "Si", "Si", "Si", "Si", "Si", "Si", "Si", "C", "C", "C", "C", "C", "C", "C", "Si", "Si", "Si", "Si", "Si", "Si", "Si", "C", "C", "C", "C", "C", "C", "C", "Si", "Si", "Si", "Si", "Si", "Si", "Si", "C", "C", "C", "C", "C", "C", "C", "Si", "Si", "Si", "Si", "Si", "Si", "Si", "C", "C", "C", "C", "C", "C", "C", "Si", "Si", "Si", "Si", "Si", "Si", "Si", "C", "C", "C", "C", "C", "C", "C", "Si", "Si", "Si", "Si", "Si", "Si", "Si", "C", "C", "C", "C", "C", "C", "C", "Si", "Si", "Si", "Si", "Si", "Si", "Si", "Rh", "Rh", "Rh", "Rh", "Rh", "Rh", "Si", "Si", "Si", "Si", "Rh", "Rh", "Rh", "Rh", "Rh", "Rh", "Rh", "Rh", "Si", "Si", "Si", "Si", "Rh", "Rh", "Rh", "Rh", "Rh", "Rh", "Rh", "Rh", "Si", "Si", "Si", "Si", "Rh", "Rh", "Rh", "Rh", "Rh", "Rh", "Rh", "Rh", "Si", "Si"], "cartesian_positions_angstrom": [[-3.551, 3.634, -15.356], [3.383, 4.938, -15.348], [-5.893, 3.202, -15.106], [1.149, 4.52, -14.943], [5.42, 5.296, -14.214], [-1.505, 4.04, -14.14], [-3.952, 1.642, -13.94], [-4.61, 5.322, -13.892], [-1.813, 1.849, -12.999], [0.494, 2.172, -12.927], [-0.275, 6.386, -12.856], [-2.603, 5.931, -12.853], [-5.484, 3.229, -12.78], [1.065, 4.451, -12.678], [3.408, 5.007, -12.403], [-3.207, 3.657, -11.964], [0.051, 1.818, -10.55], [-0.022, 7.045, -10.5], [-3.048, 1.696, -10.43], [4.564, 4.459, -10.392], [1.613, 4.478, -10.357], [-1.542, 4.468, -10.367], [-4.637, 4.42, -10.265], [0.016, 3.581, -9.817], [-6.18, 3.518, -9.795], [-1.477, 0.912, -9.785], [-1.571, 6.231, -9.77], [1.54, 6.24, -9.758], [-3.059, 3.515, -9.739], [3.076, 3.522, -9.694], [0.002, 3.562, -7.896], [-6.168, 3.541, -7.889], [-1.518, 0.901, -7.887], [1.539, 6.232, -7.874], [-1.546, 6.221, -7.872], [-3.075, 3.543, -7.848], [3.076, 3.547, -7.824], [-0.001, 5.335, -7.26], [-1.53, 2.67, -7.254], [3.085, 5.341, -7.256], [1.524, 2.657, -7.254], [-1.541, 7.991, -7.247], [-4.621, 2.671, -7.246], [-3.073, 5.32, -7.236], [-4.618, 2.667, -5.349], [-3.073, 5.327, -5.342], [-1.533, 2.666, -5.352], [0.002, 5.33, -5.358], [-0.0, 0.0, -5.352], [1.533, 2.662, -5.354], [3.08, 5.335, -5.355], [-6.155, 3.553, -4.719], [3.075, 3.553, -4.724], [-3.075, 3.55, -4.719], [-1.536, 6.217, -4.72], [-1.536, 0.89, -4.72], [0.0, 3.555, -4.721], [1.539, 6.218, -4.723], [-6.153, 3.553, -2.831], [3.077, 3.553, -2.831], [-3.077, 3.553, -2.831], [-1.538, 6.217, -2.831], [-1.538, 0.888, -2.831], [0.0, 3.553, -2.831], [1.538, 6.217, -2.831], [0.0, 1.776, -2.204], [1.538, 4.441, -2.204], [-4.615, 4.441, -2.204], [4.615, 4.441, -2.204], [-3.077, 1.776, -2.204], [-1.538, 4.441, -2.204], [0.0, 7.105, -2.204], [0.0, 1.776, -0.317], [1.538, 4.441, -0.317], [-4.615, 4.441, -0.317], [4.615, 4.441, -0.317], [-3.077, 1.776, -0.317], [-1.538, 4.441, -0.317], [0.0, 7.105, -0.317], [-4.615, 2.664, 0.307], [-3.077, 5.329, 0.307], [-1.538, 2.664, 0.307], [0.0, 5.329, 0.307], [0.0, 0.0, 0.307], [1.538, 2.664, 0.307], [3.077, 5.329, 0.307], [-4.615, 2.664, 2.2], [-3.077, 5.329, 2.2], [-1.538, 2.664, 2.2], [0.0, 5.329, 2.2], [0.0, 0.0, 2.2], [1.538, 2.664, 2.2], [3.077, 5.329, 2.2], [0.0, 1.776, 2.831], [1.538, 4.441, 2.831], [-4.615, 4.441, 2.831], [4.615, 4.441, 2.831], [-3.077, 1.776, 2.831], [-1.538, 4.441, 2.831], [0.0, 7.105, 2.831], [0.001, 1.766, 4.712], [1.547, 4.446, 4.7], [-4.62, 4.43, 4.72], [4.616, 4.438, 4.718], [-3.067, 1.778, 4.722], [-1.547, 4.445, 4.709], [-0.007, 7.102, 4.716], [-6.16, 3.535, 5.372], [3.082, 3.544, 5.338], [-3.08, 3.554, 5.369], [-1.547, 6.216, 5.37], [-1.53, 0.878, 5.375], [0.0, 3.557, 5.282], [1.542, 6.232, 5.333], [0.01, 3.561, 7.127], [1.532, 6.246, 7.208], [3.071, 3.535, 7.215], [-3.072, 3.557, 7.264], [-1.543, 6.206, 7.268], [-6.164, 3.534, 7.272], [-1.531, 0.873, 7.279], [1.509, 2.653, 7.778], [0.016, 5.331, 7.794], [-1.503, 2.673, 7.812], [3.045, 5.326, 7.818], [-4.612, 2.682, 7.933], [-3.086, 5.326, 7.934], [-1.535, 7.963, 7.975], [-1.125, 2.892, 9.621], [1.298, 2.921, 9.616], [2.68, 5.084, 9.622], [0.224, 5.077, 9.642], [-3.108, 5.312, 9.844], [-4.51, 2.829, 9.841], [-1.649, 7.826, 9.889], [4.215, 4.609, 11.16], [-2.644, 3.361, 11.166], [-5.088, 4.695, 11.222], [1.666, 6.354, 11.258], [-1.124, 5.866, 11.306], [-0.266, 1.637, 11.401], [-6.372, 2.585, 12.434], [0.482, 3.887, 12.563], [-2.448, 1.266, 12.623], [-3.198, 5.281, 12.701], [2.614, 4.278, 13.287], [-4.258, 2.963, 13.319], [5.486, 4.829, 13.708], [-1.461, 3.502, 13.761], [0.4, 5.954, 13.889], [1.201, 1.925, 13.92], [-2.837, 1.153, 14.886], [-3.618, 5.158, 14.938], [-0.61, 1.582, 15.323], [-1.382, 5.607, 15.319], [2.519, 4.272, 15.603], [-4.401, 2.927, 15.626], [0.256, 3.837, 15.903], [-6.667, 2.5, 15.932], [4.575, 4.676, 16.622], [-2.343, 3.318, 16.643], [1.485, 6.139, 16.923], [2.236, 2.145, 16.93], [-0.378, 1.633, 17.666], [-1.156, 5.638, 17.656], [-2.633, 1.208, 18.081], [-3.407, 5.196, 18.051], [0.431, 3.874, 18.255], [-6.495, 2.528, 18.305], [2.694, 4.304, 18.651], [-4.226, 2.967, 18.671], [5.275, 4.806, 19.346], [-1.575, 3.476, 19.416], [0.695, 5.972, 19.672], [1.48, 2.028, 19.664], [-2.826, 1.153, 20.467], [-3.585, 5.159, 20.419], [-0.575, 1.645, 20.841], [-1.328, 5.57, 20.9]]}, "structure_relaxed_in_r2scan": {"lattice_angstrom": [[6.153, 5.329, 0.0], [-7.692, 2.664, 0.0], [-0.837, -0.668, 36.363]], "species": ["Si", "Si", "Rh", "Rh", "Rh", "Rh", "Rh", "Rh", "Si", "Rh", "Rh", "Si", "Si", "Si", "Rh", "Rh", "Si", "Si", "Si", "Si", "Si", "Si", "Si", "C", "C", "C", "C", "C", "C", "C", "Si", "Si", "Si", "Si", "Si", "Si", "Si", "C", "C", "C", "C", "C", "C", "C", "Si", "Si", "Si", "Si", "Si", "Si", "Si", "C", "C", "C", "C", "C", "C", "C", "Si", "Si", "Si", "Si", "Si", "Si", "Si", "C", "C", "C", "C", "C", "C", "C", "Si", "Si", "Si", "Si", "Si", "Si", "Si", "C", "C", "C", "C", "C", "C", "C", "Si", "Si", "Si", "Si", "Si", "Si", "Si", "C", "C", "C", "C", "C", "C", "C", "Si", "Si", "Si", "Si", "Si", "Si", "Si", "C", "C", "C", "C", "C", "C", "C", "Si", "Si", "Si", "Si", "Si", "Si", "Si", "C", "C", "C", "C", "C", "C", "C", "Si", "Si", "Si", "Si", "Si", "Si", "Si", "Rh", "Rh", "Rh", "Rh", "Rh", "Rh", "Si", "Si", "Si", "Si", "Rh", "Rh", "Rh", "Rh", "Rh", "Rh", "Rh", "Rh", "Si", "Si", "Si", "Si", "Rh", "Rh", "Rh", "Rh", "Rh", "Rh", "Rh", "Rh", "Si", "Si", "Si", "Si", "Rh", "Rh", "Rh", "Rh", "Rh", "Rh", "Rh", "Rh", "Si", "Si"], "cartesian_positions_angstrom": [[-3.548, 3.62, -15.345], [3.389, 4.91, -15.372], [-5.881, 3.194, -15.101], [1.161, 4.502, -14.908], [5.428, 5.271, -14.22], [-1.516, 4.027, -14.104], [-3.943, 1.639, -13.926], [-4.599, 5.28, -13.853], [-1.797, 1.818, -13.034], [0.501, 2.172, -12.939], [-0.26, 6.341, -12.872], [-2.584, 5.931, -12.868], [-5.484, 3.204, -12.777], [1.104, 4.431, -12.655], [3.443, 4.996, -12.41], [-3.198, 3.627, -11.946], [0.056, 1.826, -10.549], [-0.021, 7.044, -10.505], [-3.044, 1.694, -10.425], [4.557, 4.468, -10.389], [1.598, 4.481, -10.357], [-1.538, 4.479, -10.356], [-4.642, 4.424, -10.267], [0.01, 3.584, -9.795], [-6.176, 3.517, -9.787], [-1.472, 0.922, -9.775], [-1.577, 6.24, -9.764], [1.54, 6.243, -9.751], [-3.062, 3.52, -9.747], [3.068, 3.523, -9.696], [-0.006, 3.566, -7.893], [-6.169, 3.541, -7.891], [-1.517, 0.905, -7.889], [1.538, 6.236, -7.878], [-1.551, 6.226, -7.875], [-3.078, 3.546, -7.86], [3.069, 3.543, -7.832], [-0.003, 5.34, -7.253], [-1.537, 2.674, -7.246], [3.084, 5.34, -7.254], [1.519, 2.658, -7.245], [-1.542, 7.993, -7.236], [-4.619, 2.675, -7.242], [-3.077, 5.321, -7.235], [-4.618, 2.668, -5.351], [-3.076, 5.327, -5.347], [-1.538, 2.668, -5.352], [-0.001, 5.333, -5.358], [-0.001, 0.001, -5.35], [1.529, 2.663, -5.353], [3.079, 5.335, -5.358], [-6.155, 3.554, -4.714], [3.074, 3.554, -4.722], [-3.078, 3.552, -4.714], [-1.539, 6.218, -4.716], [-1.538, 0.892, -4.717], [-0.002, 3.557, -4.717], [1.539, 6.219, -4.72], [-6.153, 3.553, -2.831], [3.077, 3.553, -2.831], [-3.077, 3.553, -2.831], [-1.538, 6.217, -2.831], [-1.538, 0.888, -2.831], [0.0, 3.553, -2.831], [1.538, 6.217, -2.831], [0.0, 1.776, -2.204], [1.538, 4.441, -2.204], [-4.615, 4.441, -2.204], [4.615, 4.441, -2.204], [-3.077, 1.776, -2.204], [-1.538, 4.441, -2.204], [0.0, 7.105, -2.204], [0.0, 1.776, -0.317], [1.538, 4.441, -0.317], [-4.615, 4.441, -0.317], [4.615, 4.441, -0.317], [-3.077, 1.776, -0.317], [-1.538, 4.441, -0.317], [0.0, 7.105, -0.317], [-4.615, 2.664, 0.307], [-3.077, 5.329, 0.307], [-1.538, 2.664, 0.307], [0.0, 5.329, 0.307], [0.0, 0.0, 0.307], [1.538, 2.664, 0.307], [3.077, 5.329, 0.307], [-4.615, 2.664, 2.2], [-3.077, 5.329, 2.2], [-1.538, 2.664, 2.2], [0.0, 5.329, 2.2], [0.0, 0.0, 2.2], [1.538, 2.664, 2.2], [3.077, 5.329, 2.2], [0.0, 1.776, 2.831], [1.538, 4.441, 2.831], [-4.615, 4.441, 2.831], [4.615, 4.441, 2.831], [-3.077, 1.776, 2.831], [-1.538, 4.441, 2.831], [0.0, 7.105, 2.831], [0.003, 1.766, 4.718], [1.548, 4.448, 4.707], [-4.617, 4.431, 4.726], [4.62, 4.441, 4.723], [-3.065, 1.781, 4.728], [-1.545, 4.449, 4.716], [-0.004, 7.104, 4.721], [-6.157, 3.536, 5.366], [3.085, 3.546, 5.334], [-3.074, 3.557, 5.369], [-1.545, 6.22, 5.372], [-1.528, 0.88, 5.375], [0.002, 3.558, 5.282], [1.545, 6.232, 5.329], [0.013, 3.56, 7.128], [1.542, 6.245, 7.209], [3.077, 3.538, 7.215], [-3.065, 3.56, 7.274], [-1.54, 6.212, 7.281], [-6.157, 3.537, 7.272], [-1.529, 0.876, 7.289], [1.512, 2.658, 7.765], [0.025, 5.33, 7.784], [-1.493, 2.672, 7.817], [3.047, 5.323, 7.823], [-4.602, 2.681, 7.916], [-3.083, 5.329, 7.934], [-1.526, 7.971, 7.974], [-1.12, 2.924, 9.629], [1.325, 2.932, 9.604], [2.688, 5.044, 9.632], [0.23, 5.094, 9.634], [-3.112, 5.326, 9.862], [-4.507, 2.805, 9.827], [-1.647, 7.852, 9.896], [4.239, 4.619, 11.172], [-2.664, 3.376, 11.154], [-5.126, 4.637, 11.216], [1.663, 6.339, 11.233], [-1.112, 5.899, 11.285], [-0.259, 1.666, 11.41], [-6.404, 2.58, 12.458], [0.457, 3.875, 12.619], [-2.467, 1.272, 12.653], [-3.244, 5.27, 12.698], [2.609, 4.294, 13.285], [-4.26, 2.938, 13.322], [5.451, 4.831, 13.718], [-1.507, 3.5, 13.757], [0.365, 5.95, 13.844], [1.215, 1.923, 13.903], [-2.852, 1.151, 14.93], [-3.635, 5.165, 14.952], [-0.613, 1.584, 15.316], [-1.394, 5.606, 15.31], [2.517, 4.275, 15.626], [-4.404, 2.929, 15.641], [0.24, 3.833, 15.865], [-6.676, 2.499, 15.9], [4.592, 4.676, 16.644], [-2.335, 3.325, 16.659], [1.456, 6.138, 16.922], [2.215, 2.142, 16.914], [-0.383, 1.625, 17.662], [-1.158, 5.642, 17.649], [-2.646, 1.223, 18.064], [-3.414, 5.183, 18.034], [0.427, 3.87, 18.232], [-6.502, 2.529, 18.295], [2.704, 4.31, 18.614], [-4.23, 2.97, 18.669], [5.279, 4.794, 19.394], [-1.554, 3.482, 19.462], [0.691, 5.948, 19.666], [1.463, 2.059, 19.655], [-2.843, 1.153, 20.45], [-3.593, 5.148, 20.402], [-0.579, 1.642, 20.823], [-1.326, 5.568, 20.894]]}}, {"contact_face": "(001)", "contact_strains_percent": [4.6, -2.3], "area_angstrom2": 65.6, "formula": "C64Rh47Si96", "electron_barrier_eV": 1.18, "hole_barrier_eV": 1.73, "interface_energy_J_per_m2": 1.47, "rough_electron_barrier_at_the_opposite_face_eV": 1.2, "k_mesh": [6, 2, 1], "largest_force_eV_per_angstrom": 0.059, "relaxation_settled": true, "thickest_mixed_layer_angstrom": 0.0, "contact_atoms": 71, "contact_atoms_over_3.6_angstrom_from_the_semiconductors": 52, "structure_from_the_learned_potential": {"lattice_angstrom": [[4.615, 2.664, 0.0], [-6.153, 10.658, 0.0], [0.741, 3.358, 36.955]], "species": ["Rh", "Rh", "Rh", "Si", "Si", "Si", "Rh", "Rh", "Rh", "Rh", "Rh", "Si", "Rh", "Si", "Si", "Rh", "Rh", "Si", "Si", "Si", "Si", "Si", "Si", "Si", "Si", "C", "C", "C", "C", "C", "C", "C", "C", "Si", "Si", "Si", "Si", "Si", "Si", "Si", "Si", "C", "C", "C", "C", "C", "C", "C", "C", "Si", "Si", "Si", "Si", "Si", "Si", "Si", "Si", "C", "C", "C", "C", "C", "C", "C", "C", "Si", "Si", "Si", "Si", "Si", "Si", "Si", "Si", "C", "C", "C", "C", "C", "C", "C", "C", "Si", "Si", "Si", "Si", "Si", "Si", "Si", "Si", "C", "C", "C", "C", "C", "C", "C", "C", "Si", "Si", "Si", "Si", "Si", "Si", "Si", "Si", "C", "C", "C", "C", "C", "C", "C", "C", "Si", "Si", "Si", "Si", "Si", "Si", "Si", "Si", "C", "C", "C", "C", "C", "C", "C", "C", "Si", "Si", "Si", "Si", "Si", "Si", "Si", "Si", "C", "C", "C", "C", "C", "C", "C", "C", "Si", "Si", "Si", "Si", "Si", "Si", "Si", "Si", "Rh", "Rh", "Rh", "Rh", "Si", "Si", "Rh", "Rh", "Si", "Rh", "Rh", "Rh", "Si", "Si", "Si", "Rh", "Rh", "Rh", "Rh", "Rh", "Rh", "Si", "Si", "Si", "Rh", "Rh", "Rh", "Rh", "Rh", "Rh", "Si", "Si", "Si", "Rh", "Rh", "Rh", "Rh", "Rh", "Rh", "Si", "Si", "Si", "Rh", "Rh", "Rh", "Rh", "Rh", "Rh", "Si", "Si", "Si", "Rh", "Rh", "Rh"], "cartesian_positions_angstrom": [[-2.026, 6.508, -14.899], [-0.001, 3.005, -14.9], [-4.067, 10.099, -14.911], [0.379, 5.56, -14.264], [-1.948, 8.896, -14.18], [2.101, 1.882, -14.184], [0.045, 10.094, -14.019], [4.138, 3.0, -14.021], [-0.323, 7.388, -12.859], [1.616, 4.037, -12.86], [-1.321, 4.577, -12.867], [-5.005, 9.556, -12.867], [-2.359, 11.082, -12.811], [-3.04, 6.146, -12.781], [-0.818, 2.306, -12.78], [-2.926, 8.536, -12.029], [1.307, 1.206, -12.036], [1.534, 4.412, -10.508], [-0.027, 7.119, -10.508], [-1.515, 4.457, -10.495], [-1.536, 9.802, -10.454], [-3.049, 12.422, -10.458], [-4.605, 9.777, -10.338], [-3.064, 7.049, -10.256], [-0.042, 1.818, -10.255], [1.535, 6.217, -9.86], [-0.028, 8.888, -9.77], [-1.522, 11.558, -9.764], [3.066, 3.529, -9.771], [-3.068, 8.898, -9.73], [-0.005, 3.582, -9.735], [-1.516, 6.202, -9.735], [-4.598, 11.547, -9.731], [1.538, 6.218, -7.943], [-0.01, 8.878, -7.875], [3.066, 3.548, -7.876], [-0.003, 3.571, -7.866], [-1.526, 6.207, -7.866], [-1.533, 11.551, -7.859], [-3.069, 8.881, -7.843], [1.54, 0.897, -7.844], [1.535, 7.987, -7.268], [3.069, 5.33, -7.269], [-3.072, 10.662, -7.246], [0.001, 10.659, -7.245], [4.614, 2.667, -7.245], [0.014, 5.338, -7.247], [-1.538, 7.991, -7.242], [1.534, 2.667, -7.241], [-4.614, 7.991, -5.347], [-3.074, 10.66, -5.344], [-3.075, 5.324, -5.366], [-1.536, 7.991, -5.348], [-1.542, 2.669, -5.366], [0.008, 5.334, -5.356], [-0.002, 0.002, -5.347], [1.538, 2.668, -5.347], [-1.536, 11.546, -4.719], [1.538, 0.888, -4.72], [0.003, 8.88, -4.722], [-3.076, 8.882, -4.72], [1.541, 6.219, -4.72], [-1.538, 6.215, -4.724], [3.077, 3.557, -4.722], [-0.002, 3.554, -4.724], [-1.538, 11.546, -2.831], [1.538, 0.888, -2.831], [0.0, 8.882, -2.831], [-3.077, 8.882, -2.831], [1.538, 6.217, -2.831], [-1.538, 6.217, -2.831], [3.077, 3.553, -2.831], [0.0, 3.553, -2.831], [-3.077, 12.434, -2.204], [0.0, 1.776, -2.204], [-1.538, 9.77, -2.204], [-4.615, 9.77, -2.204], [0.0, 7.105, -2.204], [-3.077, 7.105, -2.204], [1.538, 4.441, -2.204], [-1.538, 4.441, -2.204], [-3.077, 12.434, -0.317], [0.0, 1.776, -0.317], [-1.538, 9.77, -0.317], [-4.615, 9.77, -0.317], [0.0, 7.105, -0.317], [-3.077, 7.105, -0.317], [1.538, 4.441, -0.317], [-1.538, 4.441, -0.317], [-4.615, 7.993, 0.307], [-3.077, 10.658, 0.307], [-3.077, 5.329, 0.307], [-1.538, 7.993, 0.307], [-1.538, 2.664, 0.307], [0.0, 5.329, 0.307], [0.0, 0.0, 0.307], [1.538, 2.664, 0.307], [-4.615, 7.993, 2.2], [-3.077, 10.658, 2.2], [-3.077, 5.329, 2.2], [-1.538, 7.993, 2.2], [-1.538, 2.664, 2.2], [0.0, 5.329, 2.2], [0.0, 0.0, 2.2], [1.538, 2.664, 2.2], [-3.077, 12.434, 2.831], [0.0, 1.776, 2.831], [-1.538, 9.77, 2.831], [-4.615, 9.77, 2.831], [0.0, 7.105, 2.831], [-3.077, 7.105, 2.831], [1.538, 4.441, 2.831], [-1.538, 4.441, 2.831], [-3.079, 12.426, 4.716], [0.004, 1.776, 4.718], [-1.543, 9.765, 4.718], [-4.613, 9.771, 4.723], [-0.006, 7.105, 4.716], [-3.073, 7.103, 4.723], [1.539, 4.439, 4.704], [-1.535, 4.442, 4.718], [-1.532, 11.54, 5.344], [1.535, 0.889, 5.374], [0.0, 8.887, 5.344], [-3.083, 8.875, 5.366], [1.533, 6.217, 5.322], [-1.536, 6.211, 5.374], [3.075, 3.545, 5.322], [0.009, 3.556, 5.349], [3.073, 3.546, 7.194], [1.534, 6.213, 7.194], [-1.541, 11.538, 7.225], [-0.005, 8.879, 7.224], [0.011, 3.556, 7.24], [-3.085, 8.874, 7.267], [-1.538, 6.204, 7.284], [1.529, 0.89, 7.285], [-1.53, 2.666, 7.758], [-3.072, 10.647, 7.846], [-1.542, 7.998, 7.845], [4.59, 2.664, 7.853], [1.529, 7.969, 7.85], [1.548, 2.672, 7.9], [0.015, 5.329, 7.9], [-0.012, 10.648, 7.924], [2.862, 5.203, 9.592], [-2.921, 10.899, 9.706], [-1.244, 8.004, 9.706], [-1.849, 12.984, 9.704], [1.101, 7.893, 9.701], [1.699, 3.07, 9.774], [0.434, 5.264, 9.776], [-0.034, 10.638, 9.858], [-4.588, 10.228, 11.108], [-2.655, 6.894, 11.111], [-0.299, 3.373, 11.106], [-1.862, 9.581, 11.407], [-0.358, 0.994, 11.892], [-2.39, 4.508, 11.893], [2.172, 2.375, 11.995], [0.07, 6.002, 12.003], [-4.603, 7.99, 12.219], [2.626, 5.058, 13.086], [0.5, 8.538, 13.187], [-1.579, 12.132, 13.189], [-3.586, 10.977, 13.332], [-1.501, 7.372, 13.339], [0.621, 3.899, 13.377], [-3.458, 8.645, 14.012], [0.488, 1.45, 14.047], [-1.568, 5.004, 14.052], [0.748, 6.291, 14.783], [-1.245, 9.926, 14.807], [2.753, 2.822, 14.779], [2.856, 5.194, 15.495], [0.839, 8.748, 15.542], [-1.219, 12.322, 15.541], [0.272, 3.698, 15.72], [-1.721, 7.266, 15.721], [-3.779, 10.845, 15.717], [-2.206, 4.638, 16.793], [-4.194, 8.219, 16.794], [-0.154, 1.082, 16.786], [-0.148, 5.816, 16.965], [-2.16, 9.394, 16.95], [1.899, 2.271, 16.954], [1.983, 4.69, 17.674], [-0.063, 8.252, 17.693], [-2.085, 11.784, 17.693], [-0.322, 3.358, 18.447], [-2.354, 6.902, 18.459], [-4.408, 10.472, 18.445], [-2.44, 4.503, 19.182], [-4.485, 8.043, 19.17], [-0.395, 0.938, 19.162], [0.121, 5.962, 19.342], [-1.946, 9.528, 19.344], [2.175, 2.427, 19.318], [2.621, 5.064, 20.41], [0.534, 8.583, 20.397], [-1.462, 12.148, 20.411], [0.584, 3.875, 20.594], [-1.479, 7.421, 20.668], [-3.514, 10.983, 20.596], [-1.614, 5.136, 21.379], [-3.527, 8.445, 21.377], [0.492, 1.451, 21.308]]}, "structure_relaxed_in_r2scan": {"lattice_angstrom": [[4.615, 2.664, 0.0], [-6.153, 10.658, 0.0], [0.733, 3.359, 36.98]], "species": ["Rh", "Rh", "Rh", "Si", "Si", "Si", "Rh", "Rh", "Rh", "Rh", "Rh", "Si", "Rh", "Si", "Si", "Rh", "Rh", "Si", "Si", "Si", "Si", "Si", "Si", "Si", "Si", "C", "C", "C", "C", "C", "C", "C", "C", "Si", "Si", "Si", "Si", "Si", "Si", "Si", "Si", "C", "C", "C", "C", "C", "C", "C", "C", "Si", "Si", "Si", "Si", "Si", "Si", "Si", "Si", "C", "C", "C", "C", "C", "C", "C", "C", "Si", "Si", "Si", "Si", "Si", "Si", "Si", "Si", "C", "C", "C", "C", "C", "C", "C", "C", "Si", "Si", "Si", "Si", "Si", "Si", "Si", "Si", "C", "C", "C", "C", "C", "C", "C", "C", "Si", "Si", "Si", "Si", "Si", "Si", "Si", "Si", "C", "C", "C", "C", "C", "C", "C", "C", "Si", "Si", "Si", "Si", "Si", "Si", "Si", "Si", "C", "C", "C", "C", "C", "C", "C", "C", "Si", "Si", "Si", "Si", "Si", "Si", "Si", "Si", "C", "C", "C", "C", "C", "C", "C", "C", "Si", "Si", "Si", "Si", "Si", "Si", "Si", "Si", "Rh", "Rh", "Rh", "Rh", "Si", "Si", "Rh", "Rh", "Si", "Rh", "Rh", "Rh", "Si", "Si", "Si", "Rh", "Rh", "Rh", "Rh", "Rh", "Rh", "Si", "Si", "Si", "Rh", "Rh", "Rh", "Rh", "Rh", "Rh", "Si", "Si", "Si", "Rh", "Rh", "Rh", "Rh", "Rh", "Rh", "Si", "Si", "Si", "Rh", "Rh", "Rh", "Rh", "Rh", "Rh", "Si", "Si", "Si", "Rh", "Rh", "Rh"], "cartesian_positions_angstrom": [[-2.019, 6.535, -14.912], [0.033, 2.992, -14.909], [-4.081, 10.086, -14.924], [0.353, 5.543, -14.301], [-1.954, 8.912, -14.169], [2.121, 1.858, -14.171], [0.05, 10.101, -14.019], [4.149, 3.0, -14.02], [-0.314, 7.362, -12.88], [1.601, 4.057, -12.88], [-1.334, 4.567, -12.858], [-4.998, 9.559, -12.855], [-2.361, 11.081, -12.793], [-3.035, 6.139, -12.811], [-0.82, 2.309, -12.809], [-2.926, 8.501, -12.027], [1.279, 1.223, -12.03], [1.543, 4.403, -10.52], [-0.033, 7.131, -10.52], [-1.518, 4.454, -10.487], [-1.545, 9.825, -10.458], [-3.033, 12.402, -10.461], [-4.61, 9.774, -10.337], [-3.07, 7.057, -10.242], [-0.04, 1.809, -10.242], [1.527, 6.214, -9.863], [-0.031, 8.892, -9.768], [-1.515, 11.561, -9.73], [3.069, 3.522, -9.77], [-3.068, 8.902, -9.732], [-0.004, 3.578, -9.738], [-1.521, 6.203, -9.738], [-4.594, 11.546, -9.733], [1.533, 6.215, -7.946], [-0.011, 8.881, -7.878], [3.07, 3.545, -7.878], [-0.005, 3.571, -7.868], [-1.526, 6.206, -7.868], [-1.527, 11.554, -7.848], [-3.067, 8.88, -7.841], [1.542, 0.899, -7.841], [1.534, 7.987, -7.267], [3.068, 5.33, -7.267], [-3.072, 10.661, -7.239], [0.006, 10.657, -7.234], [4.617, 2.671, -7.235], [0.011, 5.337, -7.242], [-1.537, 7.989, -7.236], [1.534, 2.67, -7.238], [-4.613, 7.99, -5.345], [-3.077, 10.659, -5.341], [-3.077, 5.323, -5.365], [-1.536, 7.99, -5.347], [-1.544, 2.668, -5.365], [0.006, 5.333, -5.355], [-0.002, 0.004, -5.345], [1.536, 2.669, -5.348], [-1.538, 11.547, -4.716], [1.538, 0.89, -4.716], [0.002, 8.879, -4.718], [-3.076, 8.882, -4.716], [1.54, 6.218, -4.718], [-1.539, 6.214, -4.722], [3.075, 3.556, -4.718], [-0.003, 3.554, -4.722], [-1.538, 11.546, -2.831], [1.538, 0.888, -2.831], [0.0, 8.882, -2.831], [-3.077, 8.882, -2.831], [1.538, 6.217, -2.831], [-1.538, 6.217, -2.831], [3.077, 3.553, -2.831], [0.0, 3.553, -2.831], [-3.077, 12.434, -2.204], [0.0, 1.776, -2.204], [-1.538, 9.77, -2.204], [-4.615, 9.77, -2.204], [0.0, 7.105, -2.204], [-3.077, 7.105, -2.204], [1.538, 4.441, -2.204], [-1.538, 4.441, -2.204], [-3.077, 12.434, -0.317], [0.0, 1.776, -0.317], [-1.538, 9.77, -0.317], [-4.615, 9.77, -0.317], [0.0, 7.105, -0.317], [-3.077, 7.105, -0.317], [1.538, 4.441, -0.317], [-1.538, 4.441, -0.317], [-4.615, 7.993, 0.307], [-3.077, 10.658, 0.307], [-3.077, 5.329, 0.307], [-1.538, 7.993, 0.307], [-1.538, 2.664, 0.307], [0.0, 5.329, 0.307], [0.0, 0.0, 0.307], [1.538, 2.664, 0.307], [-4.615, 7.993, 2.2], [-3.077, 10.658, 2.2], [-3.077, 5.329, 2.2], [-1.538, 7.993, 2.2], [-1.538, 2.664, 2.2], [0.0, 5.329, 2.2], [0.0, 0.0, 2.2], [1.538, 2.664, 2.2], [-3.077, 12.434, 2.831], [0.0, 1.776, 2.831], [-1.538, 9.77, 2.831], [-4.615, 9.77, 2.831], [0.0, 7.105, 2.831], [-3.077, 7.105, 2.831], [1.538, 4.441, 2.831], [-1.538, 4.441, 2.831], [-3.082, 12.427, 4.716], [0.002, 1.776, 4.723], [-1.546, 9.765, 4.718], [-4.613, 9.772, 4.724], [-0.008, 7.104, 4.716], [-3.074, 7.104, 4.724], [1.535, 4.438, 4.707], [-1.537, 4.442, 4.723], [-1.534, 11.54, 5.334], [1.535, 0.891, 5.368], [-0.003, 8.887, 5.334], [-3.086, 8.875, 5.36], [1.528, 6.214, 5.32], [-1.536, 6.212, 5.368], [3.07, 3.544, 5.32], [0.007, 3.556, 5.353], [3.065, 3.543, 7.192], [1.526, 6.21, 7.192], [-1.547, 11.536, 7.213], [-0.011, 8.878, 7.212], [0.0, 3.552, 7.25], [-3.088, 8.873, 7.263], [-1.542, 6.208, 7.277], [1.529, 0.888, 7.279], [-1.544, 2.66, 7.761], [-3.073, 10.645, 7.843], [-1.546, 8.001, 7.842], [4.589, 2.663, 7.827], [1.525, 7.97, 7.824], [1.541, 2.669, 7.906], [0.006, 5.328, 7.907], [-0.017, 10.647, 7.914], [2.846, 5.195, 9.595], [-2.906, 10.903, 9.706], [-1.236, 8.009, 9.703], [-1.81, 12.98, 9.668], [1.112, 7.924, 9.664], [1.677, 3.036, 9.796], [0.392, 5.262, 9.798], [-0.05, 10.627, 9.845], [-4.588, 10.25, 11.1], [-2.638, 6.877, 11.099], [-0.324, 3.36, 11.122], [-1.829, 9.594, 11.397], [-0.375, 0.955, 11.918], [-2.429, 4.512, 11.911], [2.163, 2.358, 12.008], [0.059, 6.009, 12.017], [-4.586, 8.002, 12.197], [2.632, 5.06, 13.089], [0.524, 8.568, 13.214], [-1.546, 12.137, 13.218], [-3.573, 10.982, 13.323], [-1.492, 7.389, 13.328], [0.625, 3.9, 13.364], [-3.48, 8.641, 14.02], [0.485, 1.467, 14.059], [-1.554, 4.994, 14.056], [0.774, 6.293, 14.777], [-1.249, 9.92, 14.797], [2.759, 2.837, 14.77], [2.881, 5.206, 15.502], [0.855, 8.749, 15.558], [-1.207, 12.33, 15.562], [0.294, 3.716, 15.735], [-1.696, 7.264, 15.71], [-3.765, 10.87, 15.714], [-2.191, 4.653, 16.798], [-4.191, 8.216, 16.783], [-0.143, 1.086, 16.786], [-0.128, 5.828, 16.964], [-2.158, 9.396, 16.948], [1.911, 2.287, 16.961], [1.984, 4.699, 17.694], [-0.072, 8.246, 17.701], [-2.091, 11.778, 17.71], [-0.317, 3.354, 18.456], [-2.362, 6.904, 18.448], [-4.411, 10.473, 18.441], [-2.418, 4.503, 19.199], [-4.48, 8.064, 19.18], [-0.379, 0.948, 19.174], [0.134, 5.974, 19.352], [-1.935, 9.535, 19.351], [2.188, 2.438, 19.324], [2.642, 5.072, 20.432], [0.532, 8.585, 20.396], [-1.449, 12.162, 20.43], [0.604, 3.884, 20.612], [-1.478, 7.427, 20.639], [-3.5, 10.995, 20.61], [-1.603, 5.168, 21.394], [-3.503, 8.443, 21.392], [0.501, 1.456, 21.332]]}}], "notes_on_the_results": {"notes": ["the search could add or remove atoms at the chemical potentials given, as if from a reservoir, and the interface energy includes what that gained; had the two crystals been their only source, with pure elements left over, the same cells would give 1.72 J/m², or less if those elements reacted in turn"]}, "run_times": ["structure search with the learned potential PET-MAD, 2 runs (179 to 207 atoms): 970 to 1,106 s each on 16 vCPUs (AMD EPYC).", "r²SCAN relaxation in our DFT code, 2 runs (179 to 207 atoms): 107 to 298 s each on 16 vCPUs (Intel Xeon).", "r²SCAN single point in our DFT code (179 atoms): 563 s on 16 vCPUs (AMD EPYC).", "r²SCAN single point in our DFT code (207 atoms): 244 s on 16 vCPUs (Intel Xeon)."]}